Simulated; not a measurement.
{"formula": "Rb2GaTiCl6", "space_group": "C2/m", "property": "effective masses", "method": {"name": "r²SCAN+U+rVV10 without spin–orbit coupling or phonons, as the bare bands' conductivity masses, averaged over each edge's carriers at 300 K", "program": "The DFT code and BoltzTraP2 26.3.1"}, "notes": ["A carrier's mass is the harmonic mean over directions.", "The distance to the next band is the least at one k-point, among the states within 0.1 eV of the edge.", "The masses are averaged over magnetic domains.", "The moments are held in their order, which a real crystal may have lost at 300 K. Another order, even of nearly the same energy, can halve or double a heavy mass.", "Values are capped at 50 mₑ. A heavier mass is only rough, and the interpolation's noise can make it far too light.", "These masses can depend strongly on the U, and with the same U two codes differed by a quarter in one of our tests. Real carriers in such a crystal may hop as small polarons, which are left out.", "The remaining notes are on the crystal's structure and ground state.", "The crystal's structure is within 0.1 Å of space group I4/m.", "In our tests on five chlorides and bromides, the gap in r²SCAN with a U was up to 1.5 eV too narrow.", "r²SCAN+U+rVV10 can choose the wrong magnetic order, or give one to a crystal that really has none.", "A U can give moments to a compound with one d electron that really has none, as it does the metal SrVO₃, and VO₂, whose ions really pair.", "With a U, an order of the d orbitals can distort a crystal far more than it really does."], "caution": "Some of these results are doubtful; see the notes after them.", "values": {"electron_mass_mₑ": 14, "electron_masses_by_direction_mₑ": {"at 12° from the normal to the bc plane": 7.4, "at 12° from c": 20, "along b": 38}, "electron_density_of_states_mass_mₑ": 12, "effective_density_of_conduction_states_at_300_K_per_cm3": 1e+21, "distance_to_the_next_conduction_band_of_its_spin_eV": 0.01, "hole_mass_mₑ": 23, "hole_masses_by_direction_mₑ": {"along b": 14, "along a": 18, "normal to the ab plane": "over 50"}, "hole_density_of_states_mass_mₑ": 12, "effective_density_of_valence_states_at_300_K_per_cm3": 1.1e+21, "distance_to_the_next_valence_band_of_its_spin_eV": 0.16}, "structure": {"cell": {"a": 10.235, "b": 10.711, "c": 7.213, "beta": 134.69}, "sites": [["Rb", "4g", 0, 0.2506, 0], ["Ga", "2c", 0, 0, 0.5], ["Ti", "2d", 0, 0.5, 0.5], ["Cl", "4h", 0, 0.2693, 0.5], ["Cl", "4i", 0.2132, 0, 0.3842], ["Cl", "4i", 0.3262, 0, 0.0395]], "relaxed_in": "r²SCAN+U+rVV10 (U = 1.4 eV on Ti)", "starting_structure": "a calculated one from the Alexandria database"}, "ground_state": {"method": "r²SCAN+U+rVV10", "program": "dft", "energy_above_hull_meV_per_atom": 68, "magnetic_order": "antiferromagnetic", "kind_of_order_is_decided_in_this_method": false}, "notes_on_the_results": {"notes": ["Holes: 14.5 mₑ along b, 17.8 along a and 170 normal to the ab plane, with a harmonic mean of 22.9. Their density-of-states mass, with all bands and valleys, is 12.4 mₑ. At the edge's own wavevector, the next band of its spin lies 0.43 eV lower. Among the states within 0.1 eV of the edge, that vertical distance falls to about 0.16 eV.", "The magnetic cell is twice as large as the crystal's primitive cell. That folds the bands, so the next band can be the same one, brought from another wavevector.", "The remaining notes are on the crystal's structure and ground state.", "The crystal's relaxation began in space group R-3 with 10 atoms in the primitive cell, and didn't keep that symmetry.", "The magnetic order is undecided, since the lowest states are too close to rank with confidence. The spins lie 7.2 Å or more apart and hardly couple, so they would be paramagnetic at all but the lowest temperatures.", "The gap depends on the order: in r²SCAN+U+rVV10 and on the same k-points, another state, with a net moment of 1.0 μB per formula unit, has a gap that is 0.13 eV narrower."], "on_the_method": {"known_error": "We have no test on magnets or on bands as narrow as its electrons' and holes', whose masses depend strongly on the functional and the U, and whose real carriers often hop as small polarons."}}, "run_times": {"this_property": ["r²SCAN+U+rVV10 single point with band energies, 5 runs (20 atoms, 72 k-points, spin-polarised): from 44 s (bands at 56 k-points) to 2.2 min (bands at 300 k-points) on 16 vCPUs (Intel Xeon), summing to 8.0 min.", "BoltzTraP2, band interpolation and Boltzmann transport (20 atoms, 10 bands, 341 irreducible k-points): 5 s on 4 vCPUs (AMD EPYC).", "Together these used 2.1 vCPU-hours."]}}